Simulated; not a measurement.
{"formula": "LiLa4Cd3", "space_group": "I4/mmm", "property": "optical response and colour of a metal", "method": {"name": "r²SCAN", "program": "dft", "known_error": "In our tests on 21 metals, its reflectance near 633 nm missed the measured one by 4 percentage points in the median, but by 19 to 28 in copper, TiN and AuAl₂, and in an earlier test by 38 in VN."}, "notes": ["The spectrum is that of independent particles, without local fields or spin–orbit coupling. The free electrons' damping isn't calculated, but taken as 0.1 eV. The transitions between bands are smeared by 0.1 eV, and their lifetimes, which would smooth peaks and dips, are left out.", "A reflectance is a flat surface's at normal incidence, and the colour is that of its mirror reflection in daylight. They and ε are means over polarisations. The film is free-standing and has that mean ε, and the sunlight is AM1.5G. The sphere is far smaller than the wavelength, and a value for a range is a mean over photon energy. The dip is the lowest clear local minimum from 390 to 750 nm, and its place is only rough.", "These are the figures of the magnetic order that is given, and can change much with that order. The plasma energy and colour can be far off if the moments are false. r²SCAN misplaces the f levels of La, so the transitions from or to them are unreliable.", "The lowest plasmon is taken as the first energy at which ε₁ rises through zero with an ε₂ under 2, or under 5 if that zero is sharp. The strongest peak of energy loss can lie far higher."], "caution": "The crystal's structure or ground state is in some doubt; see the notes after the results.", "values": {"unscreened_plasma_energy_of_free_electrons_eV": 3.2, "polarisation_of_plasmon_and_onset": "none, as they are those of the mean ε", "lowest_plasmon_eV": 4.67, "interband_onset_eV": null, "width_of_clear_window_above_plasmon_eV": 0.0, "reflectance_percent": {"450 nm": 56, "550 nm": 52, "633 nm": 58, "650 nm": 58}, "permittivity_at_633_nm": {"ε1": -5.6, "ε2": 15}, "dip_in_reflectance": {"wavelength_nm": 550, "reflectance_percent": 52}, "interband_ε2": {"0.5 eV": 48, "0.75 eV": 33, "1 eV": 32, "1.25 eV": 28, "1.5 eV": 24, "2 eV": 15, "3 eV": 7.3, "5 eV": 5.1}, "plasmonic_quality_−ε1/ε2_at_633_nm": 0.36, "colour_CIELAB": {"L*": 79, "a*": 2, "b*": -2, "C*": 2}, "sunlight_absorbed_by_an_opaque_piece_percent": 40, "daylight_through_a_10_nm_film_percent": 30, "width_of_hyperbolic_range_eV": 0.0, "absorption_of_a_small_sphere_in_water_um2_per_um3": {"400 to 700 nm": 24, "700 to 1350 nm": 5.8}, "mean_interband_ε2_from_800_to_2500_nm": 31}, "structure": {"cell": {"a": 5.553, "c": 15.703}, "sites": [["Li", "2a", 0, 0, 0], ["La", "8g", 0, 0.5, 0.1265], ["Cd", "2b", 0, 0, 0.5], ["Cd", "4e", 0, 0, 0.2487]], "relaxed_in": "r²SCAN", "starting_structure": "a calculated one from the Alexandria database"}, "ground_state": {"method": "r²SCAN", "program": "dft", "energy_above_hull_meV_per_atom": 11, "magnetic_order": "ferromagnetic", "kind_of_order_is_decided_in_this_method": false}, "notes_on_the_results": {"notes": ["With the transitions between bands, the lowest plasmon lies at 4.67 eV, where the mean ε₁ rises through zero and ε₂, with the free electrons' part, is 3.7. With such a loss a zero counts only if its width is under a fifth of its energy, and this one's width is 0.71 eV. By axis, the lowest plasmons are: 4.65 eV across c and 4.70 eV along c.", "Up to 8 eV, the mean ε₂ of the transitions between bands has a local peak of 5.7 at 5.5 eV. It is already over 1 at 0.3 eV, the lowest energy that is looked at, so no onset is given. It is over 1 at the plasmon, so no clear window, in which it would stay under 1, opens there.", "Between 0.5 and 5 eV, a small sphere of it in water absorbs with its most prominent peak at 4.48 eV, where its cross-section for each volume is 104 μm² per μm³ and ε is −2.5 + 4.1i for the polarisation that absorbs most. The sphere's plasmon needs ε₁ near −3.5 and a small ε₂.", "The remaining notes are on the crystal's structure and ground state.", "The magnetic order is undecided, since the lowest states are too close to rank with confidence. DFT often gives a metal weak moments that the real one lacks, so this one's may not be real."]}, "run_times": {"this_property": ["r²SCAN single point with independent-particle optics (8 atoms, 392 k-points, 196-point k-mesh for the optics, 170 bands, k·p interpolation between the k-points, spin-polarised): 3.3 min on 4 vCPUs (Intel Xeon)."]}}